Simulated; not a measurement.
{"formula": "La4SbAs2Se", "space_group": "P2/m", "property": "Bader charges", "method": {"name": "r²SCAN+rVV10, with Bader's analysis of the density", "program": "our DFT code", "known_error": "In our tests on over 100 crystals, our DFT code's and VASP's mean charges of an element differed by 0.01 e in the median, and by about 0.3 e at most, in perchlorates, where our DFT code's match a calculation with all the electrons."}, "notes": ["A Bader charge is not an oxidation state: in a salt it's usually smaller, and in an alloy it also counts how the atoms share the space.", "Our own script averages the atoms' charges, and gives any maximum of the density on a bond between two like atoms of a non-metal or metalloid to those atoms.", "Electrons between the atoms, as in an electride, count as an atom's unless the density has a maximum there.", "The values leave out spin–orbit coupling."], "structure": {"cell": {"a": 7.624, "b": 4.41, "c": 7.675, "beta": 109.31}, "sites": [["La", "2m", 0.2486, 0, 0.7383], ["La", "2n", 0.2577, 0.5, 0.2628], ["Sb", "1a", 0, 0, 0], ["As", "1f", 0, 0.5, 0.5], ["As", "1g", 0.5, 0, 0.5], ["Se", "1e", 0.5, 0.5, 0]], "relaxed_in": "r²SCAN+rVV10", "starting_structure": "a calculated one from the Alexandria database"}, "values": {"mean_charges_e": {"La": 1.63, "Sb": -1.61, "As": -1.75, "Se": -1.41}, "mean_basin_volumes_Å3": {"La": 23.5, "Sb": 42.2, "As": 35.9, "Se": 35.5}}, "ground_state": {"method": "r²SCAN+rVV10", "program": "our DFT code", "energy_above_hull_meV_per_atom": 16, "magnetic_order": "none"}, "run_times": {"this_property": ["Our DFT code, r²SCAN+rVV10 single point with Bader charges (8 atoms, 384 k-points): 19 s on 16 vCPUs (AMD EPYC)."]}}